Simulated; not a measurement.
{"formula": "Rb2K3PuO6", "space_group": "C2/m", "property": "relaxed structure and formation energy", "method": {"name": "r²SCAN+U (U = 1 eV on Pu)", "program": "dft", "known_error": "On 18 oxides and halides of Np and Pu in our tests, each left out of the fit of its elements' energies, it missed measured formation enthalpies by 0.04 eV per atom on average, but, partly against estimated enthalpies, it put some halides 0.05 to 0.27 too low."}, "notes": ["A learned potential took the relaxation's first steps, and DFT finished it. No distortion of lower symmetry was looked for, except any that an order of spins or orbitals brings, so the crystal may be unstable against one.", "The values with spin–orbit coupling rest on a further run, with no atom moved and the spins started along c. All the others leave it out.", "The hull is built from a list of measured and predicted phases of these elements, in the same method. Most of those were relaxed by a learned potential and then loosely by DFT, which in a few left the potential's cell as it was.", "The energies of the metals with a U, and of O₂, F₂ and Cl₂, each have a shift that is fitted to measured formation enthalpies.", "The density takes Pu's mass number as 244.", "A label such as K1 counts that element's sites, in the structure's order.", "The formation energy is relative to bcc Rb, bcc K, Pu's fitted energy and O₂'s fitted energy.", "Our list of phases has no other structure of this formula, so none was compared.", "The moments on plutonium are the spins alone, without the orbital moment, which opposes the spin and is usually as large or larger. The real moments on plutonium, and their order, may be quite different, or they may vanish.", "Plutonium has no stable isotope, so this crystal is radioactive.", "The formation energy isn't corrected for spin–orbit coupling.", "In our tests on NpO₂ and PuO₂, the gap in r²SCAN+U was 0.9 to 1.4 eV too narrow (against the measured gaps in McCleskey et al., J. Appl. Phys. 113, 013515, 2013).", "With spin–orbit coupling a gap in r²SCAN+U is usually too narrow, so it needn't be nearer the real one than the gap without.", "r²SCAN+U can choose the wrong magnetic order, or give one to a crystal that really has none."], "caution": "Some of these results are doubtful; see the notes after them.", "values": {"formation_energy_eV_per_atom": -2.067, "energy_above_hull_meV_per_atom": 11, "band_gap_eV": 2.44, "gap_is_direct": false, "least_direct_gap_eV": 2.52, "density_g_per_cm3": 4.54, "volume_Å3_per_atom": 19.13, "magnetic_order": "ferromagnetic", "kind_of_order_is_decided_in_this_method": false, "net_moment_μB_per_formula_unit": 1.0, "band_gap_with_spin_orbit_eV": 1.98, "dimensions_of_bonding": 3, "is_polar": false, "nearest_neighbours_Å": {"Pu–O": 2.0, "K–O": 2.65, "Rb–O": 2.82}, "neighbours": {"Rb": "6 O (4 at 2.82 and 2 at 2.88 Å)", "K1": "6 O (4 at 2.65 and 2 at 3.42 Å)", "K2": "6 O (2 at 2.65, 2 at 2.67 and 2 at 3.33 Å)", "Pu": "6 O (2 at 2.00 and 4 at 2.03 Å) [PuO₆ octahedron]", "O1": "1 Pu at 2.00 Å, 3 K (2 at 2.65 and 1 at 3.42 Å) and 2 Rb at 2.82 Å", "O2": "1 Pu at 2.03 Å, 3 K (1 at 2.65, 1 at 2.67 and 1 at 3.33 Å) and 2 Rb at 2.82 and 2.88 Å"}, "shortest_distances_of_other_pairs_Å": {"K–Pu": 3.67, "Rb–K": 3.67, "K–K": 3.75, "Rb–Pu": 3.85, "Rb–Rb": 3.86}, "lowest_mixture_of_other_formulas": [{"formula": "K5PuO6", "space_group": "C2/m", "share_of_atoms": 0.6, "formation_energy_eV_per_atom": -2.103, "structure_is_from": "Alexandria"}, {"formula": "Rb5PuO6", "space_group": "C2/m", "share_of_atoms": 0.4, "formation_energy_eV_per_atom": -2.041, "structure_is_from": "Alexandria"}], "energy_above_that_mixture_meV_per_atom": 11}, "structure": {"cell": {"a": 6.743, "b": 11.562, "c": 6.342, "beta": 111.77}, "sites": [["Rb", "4g", 0, 0.1668, 0], ["K", "2c", 0, 0, 0.5], ["K", "4h", 0, 0.3376, 0.5], ["Pu", "2b", 0, 0.5, 0], ["O", "4i", 0.322, 0, 0.1924], ["O", "8j", 0.1902, 0.3764, 0.2049]], "relaxed_in": "r²SCAN+U (U = 1 eV on Pu)", "before_relaxation": {"source": "a calculated one from the Alexandria database", "space_group": "C2/m", "cell": {"a": 6.808, "b": 11.744, "c": 6.46, "beta": 111.67}, "sites": [["Rb", "4g", 0, 0.1677, 0], ["K", "2c", 0, 0, 0.5], ["K", "4h", 0, 0.3426, 0.5], ["Pu", "2b", 0, 0.5, 0], ["O", "4i", 0.3197, 0, 0.1893], ["O", "8j", 0.189, 0.3775, 0.2038]]}}, "notes_on_the_results": {"notes": ["The lowest orders that were compared lie within 1 meV per magnetic atom of each other, so in this method the crystal would order only below about 10 K, if at all, unless other pairs of spins couple more strongly.", "The magnetic order is undecided, since the lowest states are too close to rank with confidence.", "Occupations of the f shells' natural orbitals, out of 1 for each spin, with U = 1 eV on Pu: Pu, majority 0.99, 0.52, 0.51, 0.50, 0.23 × 3 and minority 0.36, 0.34, 0.33, 0.20 × 3, 0.00. These 5f orbitals are found without spin–orbit coupling, which would mix them, so the real states are combinations of them.", "The electrons with a U may settle in several states, and this is the lowest that a search found in this cell.", "The band gap runs from the top of the valence bands at the zone-boundary point k = (0, 0, 0.5) in the minority spin to the bottom of the conduction bands at the zone-boundary point k = (0, 1, 0) in the other. The least direct gap within one spin lies at the zone-boundary point k = (0, 1, 0). Here k is in the reciprocal axes of the conventional cell."]}, "run_times": {"relaxation_and_ground_state": ["The learned potential PET-OMat, first guess at the structure, which DFT may not use (12 atoms): 8 s on 4 vCPUs (AMD EPYC).", "r²SCAN+U single point, 11 runs: from 14 s (12 atoms, 36 k-points, light settings) to 70 s (24 atoms, 20 k-points, spin-polarised, light settings) on 4 vCPUs (Intel Xeon), summing to 7.6 min.", "r²SCAN+U single point, 5 runs (spin-polarised): from 11 s (24 atoms, 18 k-points, light settings) to 64 s (24 atoms, 90 k-points) on 16 vCPUs, summing to 3.3 min.", "r²SCAN+U search for the lowest filling of the orbitals, 2 runs (12 atoms, 18 k-points, spin-polarised, light settings): 25 to 88 s each on 4 vCPUs (Intel Xeon).", "r²SCAN+U relaxation (12 atoms, 36 k-points, spin-polarised, 6 steps): 51 s on 16 vCPUs (Intel Xeon).", "r²SCAN+U single point with band energies, 2 runs (12 atoms, 180 k-points, spin-polarised): 33 s (bands at 98 k-points) and 53 s (bands at 55 k-points) on 16 vCPUs (Intel Xeon).", "r²SCAN+U single point with band energies (12 atoms, 3×3×3 k-mesh, bands at 15 k-points, spin-polarised): 36 s on 4 vCPUs (Intel Xeon).", "r²SCAN+U+SOC single point with band energies, 2 runs (12 atoms, 3×3×3 k-mesh): 70 s (bands at 15 k-points) and 7.9 min (with a search for the band edges over many further k-points) on 16 vCPUs (Intel Xeon).", "Together these used 4.6 vCPU-hours."]}}